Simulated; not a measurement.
{"what": "The passage of one Nb atom through monolayer 1T-HfSe₂ with one Se vacancy in the upper face.", "series": ["Metals through monolayer 1T-HfSe₂ with one Se vacancy in the upper face (the metal changes)", "Nb through openings in monolayer 1T-HfSe₂ (the opening changes)", "Nb through sheets with one chalcogen vacancy in the upper face (the sheet changes)"], "method": "Plane-wave PAW DFT in our DFT code, with a smooth cutoff about 450 eV, Gaussian smearing of 0.01 eV, a dipole correction and a search for lower electronic states at each minimum and top. Structures, and every value that names no other method, are from r²SCAN+rVV10 on Γ alone, at its own lattice constant. The values of HSE06+rVV10, rev-vdW-DF2, RPBE are single points at those structures, and not their own minima or saddles. HSE06's rVV10 has our DFT code's own fitted damping. RPBE has no dispersion. Each value under energies includes the change that r²SCAN+rVV10 gave on a Γ-centred 3×3 k-mesh. The periodic cell is neutral, with one guest, and the sheet free-standing, with no substrate, metal film or field. Energies are static, with no zero-point or thermal terms, and with collinear spin and no spin–orbit coupling.", "search": "The learned potential PET-MAD-S 1.6 proposed the structures: it dropped the atom on up to ten spots of each face (or of one, where they're alike) and put it at 16 random places in the sheet, all within 2.8 Å of the defect's middle, and relaxed 12 ways through, of which 2 had their minima relaxed in DFT. The minima and tops given here were then relaxed in r²SCAN+rVV10, with every atom free and the cell fixed, the tops by a climbing elastic band. The atom was also dropped into the widest channel in r²SCAN+rVV10 itself. The path is the lowest over all those hops, which may be joined through copies by symmetry. Hops that looked far lower than the highest weren't climbed. No path was tried on which the atom stays behind in place of one of the sheet's, so a lower route may exist.", "lab_check": "The barriers are unchecked, as we found no measured one for a metal's passage through a known opening. Against related measurements, mostly on supported sheets or bulk crystals, r²SCAN+rVV10 missed two of our marks. Taking a top under the free atom's energy plus 0.3 eV as passable, it gave 4 of 5 reported outcomes (3 of them inferred with DFT's help), but not the only one that was blocked, Au at bilayer silica. For K on graphene it gave a binding 46% (0.46 eV) stronger, and a height just over 7% lower, than those on graphite, against marks of 25% and 7%. It met our marks on 6 bond lengths in graphene's holes (1.2% off on average; 4 are EXAFS fits of N-doped carbon powders) and on adatoms' sites and magnetism (5 of 6 right, but not Co's site).", "known_errors": "The search can miss a lower path or minimum. A second one, with other random starts and twice the effort, moved 5 of 58 random cases' barriers by over 0.1 eV: one down by 0.4 eV (53%), and four up by 8 to 14%. Another learned potential led DFT to a barrier over 0.1 eV lower in 2 of 27 (by 4 to 5%), and to such a deeper minimum in 1 of 28 (by 7% of its binding). Cells about twice as large moved 10 barriers by 0.05 eV on average (1.5% of their mean, but 45% of the smallest), and their binding energies by up to 7%, though the cases that depend most on the k-mesh weren't among them. In 4 cases VASP, on the same structures, differed by up to 0.02 eV in the barrier (at most 8%) and up to 0.13 eV in the binding energy (29% of that one).", "definitions": "A minimum counts if the guest has pulled none of the sheet's atoms from its place and lies within 3.6 Å of the defect's axis, or else only where no other was found. A landing is the lowest such one that an atom dropped from that side relaxed into, which can lie within the sheet, or at which the proposed paths stopped at over 2.1 Å from the middle on that side, if the way from there has the same top. A barrier is the path's top over that landing, so it leaves out the energy to get away again afterwards. The binding energy is the free atom's and the empty sheet's, less that of the deepest minimum that counts, which needn't lie on the path. A height is over the sheet's middle plane, as that lies about the atom. The solid metal is bcc Nb.", "doubts": ["Some of these results are doubtful; see the notes after them."], "empty_sheet": {"cell": "Hf16Se31", "unstrained_lattice_constant_A": 3.755, "faces_are_alike": false, "widest_straight_channel_radius_to_the_nuclei_A": 2.09, "cell_moment_muB": {"r²SCAN+rVV10": 0.0, "HSE06+rVV10": 0.0, "rev-vdW-DF2": 0.0, "RPBE": 0.0}, "highest_filled_and_lowest_empty_level_from_the_upper_vacuum_eV": {"r²SCAN+rVV10": [-4.99, -4.84], "HSE06+rVV10": [-5.04, -4.71]}, "about": "This is the lowest form that was found from starts near the plain cut. One whose atoms have hopped to other sites could be lower.", "largest_move_as_the_opening_relaxed_A": 0.43}, "free_atom_moment_muB": {"r²SCAN+rVV10": 5.0, "HSE06+rVV10": 5.0, "rev-vdW-DF2": 5.0, "RPBE": 5.0}, "energies": {"barrier_from_above_eV": {"r²SCAN+rVV10": 2.06, "HSE06+rVV10": 2.16, "rev-vdW-DF2": 1.51, "RPBE": 1.7}, "barrier_from_below_eV": {"r²SCAN+rVV10": 2.31, "HSE06+rVV10": 2.48, "rev-vdW-DF2": 1.88, "RPBE": 2.03}, "binding_energy_eV": {"r²SCAN+rVV10": 4.65, "HSE06+rVV10": 4.86, "rev-vdW-DF2": 5.25, "RPBE": 4.37}, "top_over_the_free_atom_eV": {"r²SCAN+rVV10": -2.35, "HSE06+rVV10": -2.38, "rev-vdW-DF2": -3.36, "RPBE": -2.35}, "deepest_minimum_over_the_solid_metal_eV": {"r²SCAN+rVV10": 2.11}, "top_over_the_solid_metal_eV": {"r²SCAN+rVV10": 4.42}, "deepest_minimum_over_an_adatom_on_the_perfect_sheet_eV": {"r²SCAN+rVV10": -0.6, "HSE06+rVV10": -0.72, "rev-vdW-DF2": -0.3, "RPBE": -0.35}, "top_over_an_adatom_on_the_perfect_sheet_eV": {"r²SCAN+rVV10": 1.71, "HSE06+rVV10": 1.77, "rev-vdW-DF2": 1.58, "RPBE": 1.68}}, "agreement": {"barrier_from_above": "The 4 functionals span 0.65 eV (32% of r²SCAN+rVV10's value), and agree on the sign.", "binding_energy": "The 4 functionals span 0.88 eV (19% of r²SCAN+rVV10's value), and agree on the sign.", "top_over_the_free_atom": "The 4 functionals span 1.01 eV (43% of r²SCAN+rVV10's value), and agree on the sign."}, "rates": {"about": "log₁₀ of the passages a second of an atom at the upper landing, by Arrhenius's law with an assumed, and not calculated, attempt frequency of 10¹³ per second. It leaves out getting away on the far side, and the atom's leaving by easier ways.", "at_100_C": {"r²SCAN+rVV10": -14.8, "HSE06+rVV10": -16.2, "rev-vdW-DF2": -7.4, "RPBE": -10.0, "spread_in_decades": 8.8}, "at_400_C": {"r²SCAN+rVV10": -2.4, "HSE06+rVV10": -3.2, "rev-vdW-DF2": 1.7, "RPBE": 0.3, "spread_in_decades": 4.9}}, "landing_from_above": {"height_A": 2.14, "nearest_neighbours_A": {"Se": [2.56, 2.56], "Hf": [2.83, 2.83, 3.43]}, "guest_hirshfeld_moment_muB": 0.74, "guest_bader_charge_e": 0.35, "largest_move_of_a_sheet_atom_A": 0.58, "cell_moment_muB": {"r²SCAN+rVV10": 1.0, "HSE06+rVV10": 1.0, "rev-vdW-DF2": 1.0, "RPBE": 1.0}, "highest_filled_and_lowest_empty_level_from_the_upper_vacuum_eV": {"r²SCAN+rVV10": [-5.22, -4.65], "HSE06+rVV10": [-5.34, -4.53]}}, "landing_from_below": {"height_A": -2.04, "nearest_neighbours_A": {"Se": [2.48, 2.48, 2.48], "Hf": [2.95, 2.96, 2.96]}, "guest_hirshfeld_moment_muB": 0.11, "guest_bader_charge_e": 0.59, "largest_move_of_a_sheet_atom_A": 0.41, "cell_moment_muB": {"r²SCAN+rVV10": 1.0, "HSE06+rVV10": 1.0, "rev-vdW-DF2": 1.0, "RPBE": 1.0}, "about_the_moments": "On the finer k-mesh r²SCAN+rVV10 gives the cell 0.6 μB, so these moments, and the splitting of any levels, come partly from the coarser one.", "highest_filled_and_lowest_empty_level_from_the_upper_vacuum_eV": {"r²SCAN+rVV10": [-5.08, -4.91], "HSE06+rVV10": [-5.13, -4.8]}}, "top_of_the_path": {"height_A": -0.25, "nearest_neighbours_A": {"Se": [2.42, 2.73, 2.73, 2.77], "Hf": [2.82, 2.84, 3.24]}, "guest_hirshfeld_moment_muB": 0.9, "guest_bader_charge_e": 0.9, "sheet_bonds_opened": ["Hf–Se from 2.64 to 3.96 Å", "Hf–Se from 2.64 to 3.98 Å"], "largest_move_of_a_sheet_atom_A": 1.08, "cell_moment_muB": {"r²SCAN+rVV10": 1.0, "HSE06+rVV10": 1.0, "rev-vdW-DF2": 1.0, "RPBE": 1.0}, "about_the_moments": "On the finer k-mesh r²SCAN+rVV10 gives the cell 1.45 μB, so these moments, and the splitting of any levels, come partly from the coarser one.", "highest_filled_and_lowest_empty_level_from_the_upper_vacuum_eV": {"r²SCAN+rVV10": [-4.96, -4.77], "HSE06+rVV10": [-5.01, -4.67]}, "energy_of_bending_the_sheet_alone_eV": 3.8}, "path": {"about": "From above to below, in r²SCAN+rVV10, without the finer mesh. Energies count from the landing from above, and the images' include the smearing's entropy.", "steps": [{"minimum_eV": 0.0, "height_A": 2.14, "nearest_neighbours_A": {"Se": [2.56, 2.56], "Hf": [2.83, 2.83, 3.43]}}, {"hop": "climbed", "top_eV": 1.64, "images_height_A": [2.14, 1.37, 0.76, 0.4, 0.39, -0.25, -0.82, -1.68, -2.04], "images_eV": [0.0, 0.13, 1.17, 1.22, 1.23, 1.64, 1.38, 0.43, -0.44], "images_cell_moment_muB": [1.0, 1.0, 1.0, 1.0, 1.0, 1.0, 1.0, 1.0, 1.0]}, {"minimum_eV": -0.44, "height_A": -2.04, "nearest_neighbours_A": {"Se": [2.48, 2.48, 2.48], "Hf": [2.95, 2.96, 2.96]}}], "crosses_this_far_from_the_axis_A": 1.1, "higher_paths_tops_eV": [1.81]}, "structures": {"about": "Cartesian positions in Å, from r²SCAN+rVV10, of the guest and of 24 of the sheet's atoms about its way.", "cell": [[15.019, 0.0, 0.0], [-7.51, 13.007, 0.0], [0.0, 0.0, 17.0]], "empty": ["Hf -2.17 1.26 -0.26", "Se -1.81 -1.05 -1.49", "Se -1.87 3.17 1.50", "Se -3.93 2.27 -1.70", "Hf 1.92 -5.48 0.06", "Hf 0.00 -2.51 -0.26", "Se 1.81 -3.20 1.50", "Se 0.00 -4.53 -1.70", "Hf 2.18 1.26 -0.26", "Se 3.68 0.04 1.50", "Se 1.81 -1.05 -1.49", "Hf 0.00 4.35 0.00", "Se 1.87 3.17 1.50", "Se 0.00 2.10 -1.49", "Hf 3.77 -2.18 0.00", "Se 3.75 -4.35 -1.53", "Hf 5.71 1.07 0.06", "Se 5.64 -1.08 -1.53", "Hf 3.78 4.41 0.06", "Se 3.93 2.27 -1.70", "Se -3.68 0.04 1.50", "Hf -1.92 -5.48 0.06", "Hf -3.77 -2.18 0.00", "Se -1.81 -3.20 1.50"], "landing_from_above": ["Nb 1.23 -0.71 1.84", "Hf -1.98 1.14 -0.19", "Se -1.93 -1.05 -1.67", "Se -1.83 3.13 1.55", "Se -3.84 2.22 -1.53", "Hf 1.86 -5.39 0.00", "Hf 0.12 -2.06 -0.37", "Se 1.82 -3.18 1.53", "Se 0.02 -4.46 -1.60", "Hf 1.85 0.93 -0.37", "Se 3.66 0.02 1.53", "Se 2.00 -1.15 -2.03", "Hf 0.02 4.32 0.00", "Se 1.80 3.01 1.46", "Se -0.06 2.19 -1.67", "Hf 3.65 -2.11 -0.14", "Se 3.77 -4.39 -1.54", "Hf 5.60 1.09 0.00", "Se 5.68 -1.07 -1.54", "Hf 3.75 4.29 0.08", "Se 3.87 2.21 -1.60", "Se -3.63 0.02 1.55", "Hf -1.84 -5.39 0.08", "Hf -3.73 -2.18 0.00", "Se -1.70 -3.06 1.46"], "landing_from_below": ["Nb 0.00 0.00 -2.19", "Hf -1.95 1.13 -0.28", "Se -2.11 -1.22 -1.72", "Se -1.86 3.12 1.50", "Se -3.82 2.20 -1.66", "Hf 1.90 -5.42 0.04", "Hf 0.00 -2.25 -0.28", "Se 1.77 -3.17 1.50", "Se 0.00 -4.41 -1.66", "Hf 1.95 1.13 -0.28", "Se 3.63 0.05 1.50", "Se 2.11 -1.22 -1.72", "Hf 0.00 4.37 0.09", "Se 1.86 3.12 1.50", "Se 0.00 2.43 -1.72", "Hf 3.79 -2.19 0.09", "Se 3.80 -4.36 -1.50", "Hf 5.65 1.07 0.04", "Se 5.67 -1.11 -1.50", "Hf 3.75 4.36 0.04", "Se 3.82 2.20 -1.66", "Se -3.63 0.05 1.50", "Hf -1.90 -5.43 0.04", "Hf -3.79 -2.19 0.08", "Se -1.77 -3.17 1.50"], "top_of_the_path": ["Nb 0.93 -0.66 -0.53", "Hf -2.19 1.32 0.09", "Se -1.67 -0.89 -1.34", "Se -1.89 3.30 1.71", "Se -3.82 2.24 -1.52", "Hf 1.82 -5.47 -0.21", "Hf -0.61 -3.02 -0.44", "Se 1.60 -2.90 0.89", "Se -0.09 -4.91 -1.97", "Hf 2.31 1.69 0.27", "Se 3.70 -0.18 1.30", "Se 2.26 -1.20 -2.47", "Hf 0.03 4.48 0.25", "Se 1.91 3.52 1.93", "Se 0.13 1.93 -1.08", "Hf 3.79 -2.17 -0.60", "Se 3.78 -4.52 -1.80", "Hf 5.70 1.12 -0.01", "Se 5.82 -0.96 -1.74", "Hf 3.88 4.52 0.19", "Se 3.88 2.34 -1.56", "Se -3.71 0.01 1.69", "Hf -1.99 -5.73 0.09", "Hf -3.91 -2.21 0.23", "Se -1.95 -3.37 1.66"]}, "notes_on_the_results": {"doubts": ["The finer k-mesh moved r²SCAN+rVV10's barrier from 1.64 to 2.06 eV, so it probably depends on the cell's size too."]}, "run_times": ["relaxation with r²SCAN+rVV10 in our DFT code (3 atoms): 8 s on 8 vCPUs (AMD EPYC).", "starting structures, relaxed by the learned potential PET-MAD-S 1.6 (47 atoms): 27 s on 4 vCPUs (AMD EPYC).", "r²SCAN+rVV10 relaxations in our DFT code, with searches for lower electronic states, 26 runs (47 to 48 atoms): 92 to 1,239 s each on 16 vCPUs (AMD EPYC, Intel Xeon).", "a search for resting places and paths, by the learned potential PET-MAD-S 1.6 (48 atoms): 651 s on 8 vCPUs (AMD EPYC).", "r²SCAN+rVV10 climbing elastic band in our DFT code, with a search for lower electronic states at its top, 4 runs (48 atoms): 1,553 to 3,323 s each on 16 vCPUs (AMD EPYC, Intel Xeon).", "single points in our DFT code, with searches for lower electronic states, by r²SCAN+rVV10, rev-vdW-DF2, RPBE, 5 runs (1 to 48 atoms): 61 to 2,618 s each on 16 vCPUs (AMD EPYC, Intel Xeon).", "HSE06+rVV10 single point in our DFT code, started from r²SCAN+rVV10's, with searches for lower electronic states, 3 runs (48 atoms): 30 to 46 s each on one H100.", "single points in our DFT code, with searches for lower electronic states, by r²SCAN+rVV10 (47 atoms): 287 s on 16 vCPUs (AMD EPYC).", "HSE06+rVV10 single point in our DFT code, started from r²SCAN+rVV10's, with searches for lower electronic states, 2 runs (1 to 47 atoms): 25 to 49 s each on one H200.", "r²SCAN+rVV10 relaxation of the solid metal in our DFT code (1 atoms): 9 s on 8 vCPUs (AMD EPYC)."]}